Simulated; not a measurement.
{"formula": "YCuOSe", "space_group": "P4/nmm", "property": "point defect", "of": {"defect": "Cu vacancy"}, "method": {"name": "r²SCAN supercell at one k-point, searched from several starting structures in PBEsol, corrected for its size, and set against HSE06's band edges", "program": "VASP 6.6.1, with our DFT code for the band edges and the permittivity, and pydefect 0.10.1 for the correction"}, "notes": ["Charges from +1 to −1 were calculated, in a supercell of 64 atoms whose images lie 11.0 Å apart. There, at one mean-value k-point, away from Γ, VASP relaxed seven defect structures with PBEsol, and then, with r²SCAN, the best at each charge that the defect held. A relaxation stops, often at its first step in the second functional, once it is predicted to gain under 4 meV more in the first or 8 meV in the second, and that gain is counted. One that runs out of steps may have up to 50 meV left. The size correction (after Kumagai and Oba) uses a static permittivity of 14 to 21 by axis.", "The remaining notes are on the crystal's structure and ground state.", "r²SCAN puts Cu's and Ag's filled d levels too high, so such a compound's gap is typically 0.6 to 1.1 eV too narrow, and can close."], "caution": "Some of these results are doubtful; see the notes after them.", "values": {"host_band_gap_eV": 2.43, "stable_charges": [0, -1], "transition_levels": [{"charges": "0/-1", "above_valence_band_eV": 0.04, "below_conduction_band_eV": 2.39, "kind": "shallow acceptor"}], "formation_energy_with_fermi_level_at_valence_band_top_eV": {"0": 0.69, "-1": 0.74}, "formation_energy_with_fermi_level_in_mid_gap_eV": -0.48, "growth_for_these_energies": {"favours_the_defect": "most", "chemical_potentials_from_elements_at_0_K_eV": {"Cu": 0.0}, "in_equilibrium_with": ["the phases into which the crystal would decompose, in its place", "elemental Cu"]}}, "structure": {"origin_choice": 2, "cell": {"a": 3.872, "c": 8.737}, "sites": [["Y", "2c", 0.25, 0.25, 0.3723], ["Cu", "2a", 0.75, 0.25, 0], ["O", "2b", 0.75, 0.25, 0.5], ["Se", "2c", 0.25, 0.25, 0.8185]], "relaxed_in": "r²SCAN", "starting_structure": "a calculated one from the Materials Cloud three-dimensional crystals database, as copied in the data set Massive Atomic Diversity"}, "ground_state": {"method": "r²SCAN", "program": "our DFT code", "energy_above_hull_meV_per_atom": 13, "magnetic_order": "none"}, "notes_on_the_results": {"notes": ["Aligned by the mean electrostatic potential, HSE06's valence-band top lies 0.61 eV below r²SCAN's, and its conduction-band bottom 0.06 eV above r²SCAN's, whose gap is 1.77 eV with the supercell's settings. Unless it is said below, a deep level stays put while those edges move, so its depth changes by that edge's shift.", "The level (0/−1) is shallow: no deeper state of its hole was found by a search that began in PBEsol, and a hydrogen-like model with a calculated band mass of 1.1 free-electron masses binds it by roughly 0.043 eV.", "At a charge of −1, its 4 nearest Se (at first 2.50 Å away) move by under 0.05 Å on average, and its 4 nearest Cu (at first 2.74 Å away) move by under 0.05 Å on average.", "These energies put the crystal 13 meV per atom above its competing phases of other formulas, which is within the functional's error, so it is taken as level with them, which narrows the chemical potentials' range or fixes them.", "O₂ is taken as no richer than at 1000 K and 1 bar, and all else is at 0 K. With the Fermi level less than 1.69 eV below the conduction-band bottom its energy is below zero, so it would form until it had pushed the Fermi level back.", "HSE06 often makes so wide a gap too narrow, by a few tenths of an eV or, in the widest, by over 2 eV, so levels may lie further from one edge or both than is given, and one just inside the true gap may be missed. The edges' error also passes into the formation energies of charged states, and of those with a shallow or localised carrier."], "on_the_method": {"known_error": "This sort of defect wasn't checked systematically, but donors' levels deeper than 0.1 eV were 0.4 eV from measured ones on average, and anion vacancies' 0.6 eV; formation energies were 0.5 eV off for Schottky and Frenkel pairs, nearly all in halides, and a like calculation of neutral oxygen vacancies was 0.8 eV off."}}, "run_times": {"this_property": ["Our DFT code, r²SCAN single point (8 atoms, 72 k-points): 7 s on 4 vCPUs (AMD EPYC).", "Our DFT code, HSE06 single point with band energies (8 atoms, 72 k-points, bands at 1 k-point): 24 s on 16 vCPUs (AMD EPYC).", "Our DFT code, r²SCAN single point with band energies (8 atoms, 128 k-points, bands at 4 k-points): 8 s on 4 vCPUs (AMD EPYC).", "Our DFT code, r²SCAN DFPT Γ-point phonons, permittivity and Born charges with their ground state (8 atoms, 100 k-points, further k-points of its own for the field's response): 24 s on 16 vCPUs (AMD EPYC).", "pydefect, finite-size charge corrections, 6 runs: 2 to 3 s each on 4 vCPUs (AMD EPYC), summing to 15 s.", "Its runs, timed or not, include those on the perfect crystal, and any on an element, but not those behind its hull of competing phases."]}}